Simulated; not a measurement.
{"material": "amorphous SiO₂/largely crystalline HfO₂ with an oxide layer of 75% Pb and 25% Cs", "family": "dipole layers between amorphous silica and largely crystalline hafnia", "design": {"dopant": "Cs", "codopant": "Pb", "share": 75}, "added_cations_1e14_per_cm2": {"Cs": 1.81, "Pb": 5.44}, "method": "Learned potentials made this structure. NEP89 quenched the two films, and PET-MAD relaxed them, and then, with every mass set to 25 u, melted the middle of the stack at 5000 K, held it at 3200 K for 4.5 ps, cooled it to 1400 K in 9 ps and then to 100 K, and relaxed it. r²SCAN at 500 eV (PAW, Γ point, dipole correction) then relaxed it for up to 12 steps, towards 0.12 eV/Å. Atoms tagged 0 stayed where the potentials put them, and those tagged 2 moved as one body. The undoped stacks' and crystalline oxides' values were calculated beforehand in the DFT code, with the same PAW files. A threshold shift is the vacuum step of a blank, which is the same stack with a layer of HfO₂, less this stack's.", "check_against_measurements": "This method missed its check: for six elements, differences between mean shifts were 0.32 V off, where 0.25 was allowed and predicting no change gives 0.44. That supports a large change's direction, and not its size. The other quantities are unchecked. No measured shift was compared for Cs. No measured shift was compared for Pb.", "limits": "There is no silicon channel, gate metal or fixed charge, and the layer was put at the interface by hand. The potentials have no explicit long-range electrostatics. PET-MAD's energies favour large dipoles more than r²SCAN's do, so it probably exaggerates differences between layers. The slab's free faces can set its gap. The melt's height is fixed by an assumed volume for each oxide, which the added thickness mostly repeats.", "note": "This is one small glass. Its step scatters from glass to glass by 0.6 to 1.2 V, depending on the layer, so only the mean of many is a prediction. A state's shares are as the DFT code divides it among the atoms, and another division would give other shares.", "zero_of_the_shifts": "The blank only adds HfO₂ to HfO₂, which should shift nothing, yet its vacuum step lies 0.26 ± 0.05 V from that of the stack with no layer, for an unknown cause. So the zero of these shifts is unsure by about that much, and those from the blank were mostly more negative than the measured ones.", "threshold_shift_of_all_cells_V": {"mean": -1.32, "standard_error": 0.08, "cells": 127, "mean_from_the_stack_with_no_layer": -1.052}, "r2SCAN": {"vacuum_step_hafnia_less_silica_eV": 0.511, "slab_gap_eV": 2.864, "highest_filled_state_shares": {"O": 0.95, "Si": 0.0, "Hf": 0.05, "Pb": 0.0, "Cs": 0.0}, "lowest_empty_state_shares": {"O": 0.4, "Si": 0.01, "Hf": 0.04, "Pb": 0.53, "Cs": 0.02}, "threshold_shift_V": -1.462, "largest_force_left_eV_per_angstrom": 0.365, "dopants": {"Cs": {"effective_coordination_number": 5.46, "oxygen_bond_angstrom": 3.056, "share_of_its_oxygens_on_Si": 0.58, "share_of_its_oxygens_on_Hf": 0.5}, "Pb": {"effective_coordination_number": 3.01, "oxygen_bond_angstrom": 2.267, "share_of_its_oxygens_on_Si": 0.19, "share_of_its_oxygens_on_Hf": 0.81}}, "Si_O_Si_bridges": 46, "oxygens_on_one_Si": 4, "O_O_bonds": 0}, "structure_from_the_learned_potentials": {"cell_angstrom": [10.5, 10.5, 30.0], "elements": "O O O O Si O O Si O O O Si O O Si O O Si O O O O O O O O O O Si O Si O Si O O Si O Si O O O O Si O Si O O Si O O Si Si Si O O Si O O O O O Si Si O Si Si O Si Si Si O O O O O O O O O O Hf Hf Hf Hf Hf O Hf O O Hf Hf O O O O O O O O Hf O O O Hf Hf O Hf O O Hf Hf O Hf O O Hf O O O O O O Hf O O Hf Hf Hf O O Hf Hf Hf O Hf O O O O O O O O O O O Pb Pb Pb Cs Pb O O Pb O O Pb O Cs", "tags": "010000101011000010001100101101100111011101101010101010001111111000110110212121212221211122121222221122121221111222212111122112112111222211111221111111111111111", "positions_angstrom": [[1.927, 1.31, 7.74], [8.497, 8.555, 12.2], [3.949, 4.829, 5.968], [0.362, 1.265, 5.619], [1.901, 1.433, 6.107], [4.692, 8.739, 5.484], [6.775, 6.53, 12.352], [2.369, 4.428, 6.098], [8.759, 0.66, 11.126], [0.579, 6.617, 7.542], [1.324, 4.301, 11.89], [5.617, 5.638, 11.675], [9.398, 4.539, 7.319], [5.057, 4.369, 8.169], [8.849, 8.543, 6.164], [2.846, 0.21, 5.592], [0.684, 9.786, 12.19], [0.757, 1.27, 8.856], [10.086, 7.746, 5.443], [2.122, 8.178, 5.963], [4.305, 0.589, 18.779], [9.314, 6.052, 12.717], [7.41, 8.107, 5.531], [7.438, 3.297, 8.545], [5.772, 2.722, 10.298], [5.612, 6.641, 6.778], [4.712, 7.947, 9.653], [2.2, 8.124, 10.737], [5.364, 5.053, 6.738], [9.428, 3.254, 11.433], [5.821, 2.689, 11.908], [6.166, 9.104, 7.602], [8.04, 3.655, 7.068], [9.699, 1.322, 13.354], [0.08, 4.99, 9.659], [8.855, 8.131, 9.334], [9.86, 1.13, 8.051], [0.551, 0.306, 13.504], [4.771, 1.434, 12.15], [0.819, 2.525, 9.857], [2.357, 2.89, 5.545], [7.761, 9.261, 9.778], [8.308, 6.938, 11.869], [6.804, 4.389, 6.257], [8.83, 1.936, 12.124], [1.598, 4.3, 7.554], [4.127, 9.281, 11.879], [5.981, 8.136, 6.295], [6.526, 10.148, 11.982], [1.528, 5.65, 5.344], [5.078, 0.006, 11.371], [9.491, 1.085, 6.464], [6.135, 3.916, 9.277], [8.904, 10.156, 6.012], [3.611, 9.394, 7.79], [0.962, 7.053, 6.025], [7.283, 2.355, 12.563], [10.291, 8.495, 9.972], [8.413, 6.823, 10.218], [1.282, 0.025, 9.757], [6.194, 5.234, 10.225], [7.931, 9.78, 11.291], [3.786, 7.934, 10.983], [8.875, 8.168, 7.738], [4.966, 9.235, 8.681], [0.256, 5.11, 8.057], [4.222, 6.527, 11.717], [0.322, 3.787, 10.739], [3.306, 9.262, 6.191], [0.996, 9.266, 10.695], [5.082, 10.491, 9.747], [8.444, 2.309, 6.244], [2.498, 6.614, 24.594], [2.758, 0.326, 20.901], [2.494, 1.365, 24.597], [7.728, 0.156, 18.875], [5.996, 9.054, 24.653], [10.388, 6.182, 18.491], [4.243, 1.404, 22.643], [6.027, 0.305, 21.024], [9.497, 5.243, 23.123], [4.247, 2.658, 24.227], [0.748, 7.906, 24.225], [8.412, 6.772, 17.536], [7.745, 7.907, 24.224], [9.49, 5.255, 21.021], [0.638, 6.404, 20.431], [6.279, 2.782, 20.298], [7.746, 1.407, 22.642], [0.747, 2.656, 24.226], [10.044, 2.633, 17.727], [2.497, 9.055, 24.656], [0.646, 9.523, 18.933], [0.748, 4.128, 22.837], [0.742, 1.406, 22.641], [2.497, 3.806, 24.654], [9.495, 6.611, 24.595], [7.744, 6.656, 22.64], [2.423, 5.439, 20.981], [9.243, 9.322, 19.444], [5.995, 6.613, 24.595], [9.497, 3.802, 24.648], [2.58, 9.798, 17.304], [2.499, 10.493, 23.128], [0.677, 9.41, 16.801], [5.996, 1.364, 24.597], [5.996, 5.243, 23.124], [1.425, 7.48, 16.33], [2.167, 7.744, 20.068], [7.908, 6.41, 20.574], [2.694, 9.6, 19.33], [7.746, 9.38, 22.837], [5.996, 10.493, 23.127], [9.497, 9.051, 24.648], [5.997, 3.805, 24.652], [3.96, 6.74, 20.482], [4.244, 6.654, 22.638], [3.928, 3.198, 19.467], [4.468, 5.923, 18.721], [5.387, 3.89, 17.147], [7.581, 7.897, 19.193], [4.246, 4.128, 22.837], [4.246, 7.905, 24.225], [0.404, 9.846, 14.778], [10.499, 0.87, 17.078], [7.747, 2.658, 24.225], [5.749, 4.317, 19.12], [7.838, 1.432, 20.475], [4.246, 9.378, 22.838], [9.115, 2.545, 19.439], [0.784, 5.657, 16.627], [4.471, 1.53, 20.557], [9.498, 10.493, 23.125], [0.75, 9.379, 22.838], [2.497, 5.242, 23.125], [7.746, 4.129, 22.836], [8.755, 3.179, 16.392], [6.816, 6.525, 16.364], [5.93, 5.66, 20.912], [4.491, 8.552, 19.765], [9.257, 8.622, 17.314], [9.497, 1.361, 24.598], [0.746, 6.654, 22.64], [7.588, 5.307, 18.84], [9.295, 0.075, 21.0], [9.439, 5.934, 15.974], [0.94, 6.402, 13.164], [2.532, 3.342, 13.609], [5.894, 9.426, 18.282], [7.942, 0.4, 15.61], [4.704, 5.908, 16.478], [1.298, 4.884, 14.772], [5.349, 4.177, 12.441], [3.374, 2.475, 17.484], [1.197, 3.819, 17.517], [9.594, 7.76, 20.673], [7.902, 4.625, 15.032], [1.828, 1.263, 13.585], [3.788, 9.628, 14.823]]}, "structure_after_r2SCAN": {"cell_angstrom": [10.5, 10.5, 30.0], "elements": "O O O O Si O O Si O O O Si O O Si O O Si O O O O O O O O O O Si O Si O Si O O Si O Si O O O O Si O Si O O Si O O Si Si Si O O Si O O O O O Si Si O Si Si O Si Si Si O O O O O O O O O O Hf Hf Hf Hf Hf O Hf O O Hf Hf O O O O O O O O Hf O O O Hf Hf O Hf O O Hf Hf O Hf O O Hf O O O O O O Hf O O Hf Hf Hf O O Hf Hf Hf O Hf O O O O O O O O O O O Pb Pb Pb Cs Pb O O Pb O O Pb O Cs", "tags": "010000101011000010001100101101100111011101101010101010001111111000110110212121212221211122121222221122121221111222212111122112112111222211111221111111111111111", "positions_angstrom": [[1.927, 1.31, 7.74], [8.42, 8.611, 12.178], [3.949, 4.829, 5.968], [0.362, 1.265, 5.619], [1.901, 1.433, 6.107], [4.692, 8.739, 5.484], [6.781, 6.506, 12.347], [2.369, 4.428, 6.098], [8.666, 0.711, 11.065], [0.579, 6.617, 7.542], [1.336, 4.186, 11.876], [5.599, 5.649, 11.667], [9.398, 4.539, 7.319], [5.057, 4.369, 8.169], [8.849, 8.543, 6.164], [2.846, 0.21, 5.592], [0.614, 9.815, 12.169], [0.757, 1.27, 8.856], [10.086, 7.746, 5.443], [2.122, 8.178, 5.963], [3.358, 0.395, 18.613], [9.383, 6.189, 12.72], [7.41, 8.107, 5.531], [7.438, 3.297, 8.545], [5.711, 2.716, 10.26], [5.612, 6.641, 6.778], [4.686, 7.955, 9.648], [2.166, 8.136, 10.732], [5.364, 5.053, 6.738], [9.376, 3.265, 11.411], [5.728, 2.707, 11.869], [6.166, 9.104, 7.602], [8.04, 3.655, 7.068], [9.545, 1.292, 13.332], [0.077, 4.988, 9.652], [8.825, 8.139, 9.34], [9.86, 1.13, 8.051], [0.362, 0.264, 13.518], [4.689, 1.45, 12.127], [0.766, 2.532, 9.824], [2.357, 2.89, 5.545], [7.718, 9.27, 9.743], [8.307, 6.972, 11.882], [6.804, 4.389, 6.257], [8.739, 1.966, 12.098], [1.598, 4.3, 7.554], [4.08, 9.295, 11.875], [5.981, 8.136, 6.295], [6.467, 10.178, 11.95], [1.528, 5.65, 5.344], [5.013, 0.025, 11.36], [9.491, 1.085, 6.464], [6.132, 3.916, 9.279], [8.904, 10.156, 6.012], [3.611, 9.394, 7.79], [0.962, 7.053, 6.025], [7.192, 2.39, 12.522], [10.258, 8.517, 9.957], [8.381, 6.844, 10.221], [1.276, 0.024, 9.748], [6.19, 5.23, 10.221], [7.868, 9.819, 11.246], [3.75, 7.941, 10.981], [8.875, 8.168, 7.738], [4.966, 9.235, 8.681], [0.256, 5.11, 8.057], [4.22, 6.554, 11.71], [0.298, 3.782, 10.75], [3.306, 9.262, 6.191], [0.963, 9.272, 10.693], [5.047, 10.498, 9.732], [8.444, 2.309, 6.244], [1.7, 6.357, 24.484], [1.976, 0.064, 20.792], [1.696, 1.108, 24.487], [6.982, -0.085, 18.748], [5.198, 8.797, 24.543], [9.83, 5.967, 18.365], [3.445, 1.147, 22.533], [5.199, 0.045, 20.856], [8.698, 4.986, 23.013], [3.448, 2.4, 24.117], [-0.051, 7.649, 24.114], [7.52, 6.546, 17.396], [6.947, 7.65, 24.114], [8.698, 5.025, 20.894], [-0.118, 6.137, 20.343], [5.482, 2.52, 20.158], [6.947, 1.15, 22.532], [-0.052, 2.399, 24.115], [9.049, 2.127, 17.556], [1.698, 8.797, 24.546], [-0.087, 9.262, 18.791], [-0.05, 3.871, 22.726], [-0.056, 1.148, 22.531], [1.698, 3.548, 24.544], [8.697, 6.354, 24.485], [6.945, 6.399, 22.53], [1.652, 5.174, 20.863], [8.497, 9.078, 19.308], [5.196, 6.356, 24.484], [8.698, 3.545, 24.538], [1.904, 9.082, 17.167], [1.7, 10.236, 23.018], [-0.02, 9.026, 16.666], [5.198, 1.107, 24.487], [5.198, 4.986, 23.014], [0.244, 7.083, 15.854], [1.395, 7.542, 20.131], [7.14, 6.194, 20.473], [1.921, 9.303, 19.238], [6.948, 9.122, 22.727], [5.198, 10.236, 23.017], [8.698, 8.794, 24.538], [5.198, 3.548, 24.541], [3.171, 6.513, 20.426], [3.446, 6.397, 22.528], [3.147, 2.994, 19.335], [3.63, 5.669, 18.657], [4.727, 3.82, 17.004], [6.805, 7.678, 19.079], [3.448, 3.87, 22.727], [3.448, 7.648, 24.115], [0.095, 9.693, 14.681], [9.684, 0.42, 16.934], [6.948, 2.4, 24.115], [4.968, 4.101, 19.051], [7.037, 1.163, 20.377], [3.448, 9.12, 22.728], [8.309, 2.259, 19.338], [-0.184, 5.191, 16.536], [3.651, 1.287, 20.447], [8.7, 10.235, 23.015], [-0.048, 9.122, 22.728], [1.698, 4.985, 23.014], [6.947, 3.872, 22.726], [7.585, 2.346, 16.285], [5.899, 6.641, 16.336], [5.142, 5.4, 20.794], [3.732, 8.296, 19.659], [8.524, 8.294, 17.17], [8.698, 1.103, 24.487], [-0.053, 6.396, 22.53], [6.804, 5.093, 18.723], [8.494, -0.205, 20.882], [8.404, 5.191, 16.102], [0.825, 6.613, 13.631], [2.266, 3.33, 13.673], [5.134, 9.228, 18.198], [7.402, -0.316, 15.104], [3.832, 5.875, 16.478], [0.858, 4.662, 14.802], [5.251, 4.19, 12.392], [2.517, 2.266, 17.399], [0.144, 3.342, 17.314], [8.827, 7.508, 20.521], [6.612, 3.948, 15.328], [1.649, 1.176, 13.746], [3.378, 9.592, 14.822]]}, "run_times": ["melt and quench of 2 cells with the learned potential PET-MAD, 64 runs (159 atoms): 3,173 to 6,071 s each on 4 vCPUs (AMD EPYC).", "r²SCAN relaxation, 127 runs (159 atoms): 117 to 1,198 s each on 16 vCPUs (AMD EPYC, Intel Xeon).", "HSE06 single point, 4 runs (159 atoms): 474 to 796 s each on 16 vCPUs (AMD EPYC, Intel Xeon)."]}